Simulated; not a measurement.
{"formula": "C3H6N2O2S", "space_group": "P2_1/c", "property": "spin–orbit splittings at the band edges", "method": {"name": "r²SCAN with spin–orbit coupling", "program": "dft", "known_error": "In our tests on 11 semiconductors with no atom heavier than tellurium, r²SCAN's split-off energies were typically 5% under the measured ones (in Carrier and Wei, arXiv:cond-mat/0403409), while its gaps are usually too narrow, and its spin splittings have had only one test against measurement (Sakano et al., arXiv:1205.3005)."}, "notes": ["The bands, and so the gap, were made self-consistent with spin–orbit coupling, with no atom moved.", "The crystal has an inversion, which with time reversal keeps every level twofold, so no band's spins are split.", "Coordinates of k are in the reciprocal axes of the conventional cell.", "The remaining notes are on the crystal's structure and ground state.", "In a crystal of molecules, the gap in r²SCAN+rVV10 was typically 35 to 45% narrower than by G₀W₀ in our tests."], "structure": {"cell": {"a": 10.651, "b": 5.103, "c": 13.997, "beta": 136.24}, "sites": [["C", "4e", 0.0855, 0.1196, 0.213], ["C", "4e", 0.2479, 0.1888, 0.6434], ["C", "4e", 0.3839, 0.0022, 0.57], ["H", "4e", -0.0168, 0.0248, 0.1125], ["H", "4e", 0.0284, 0.1679, 0.2512], ["H", "4e", 0.2038, -0.0058, 0.2871], ["H", "4e", 0.2893, 0.6989, 0.1324], ["H", "4e", 0.3906, 0.0931, 0.0693], ["H", "4e", 0.4749, 0.2379, 0.5157], ["O", "4e", 0.2569, 0.0788, 0.1275], ["O", "4e", 0.4135, 0.7087, 0.0451], ["N", "4e", 0.3094, -0.0115, 0.621], ["N", "4e", 0.4187, 0.2355, 0.5514], ["S", "4e", 0.1513, 0.0724, 0.6978]], "relaxed_in": "r²SCAN+rVV10", "starting_structure": "a calculated one from the Materials Project"}, "values": {"r²SCAN_gap_without_the_coupling_eV": 4.28, "r²SCAN_gap_with_the_coupling_eV": 4.28, "valence_top_at": "near k = (0.12, 0, 0.17)", "conduction_bottom_at": "zone-boundary point k = (0.5, 0, 0)", "valence_spin_splitting_meV": 0, "valence_spin_splitting_coefficient_α_eV_Å": 0, "conduction_spin_splitting_meV": 0, "conduction_spin_splitting_coefficient_α_eV_Å": 0}, "ground_state": {"method": "r²SCAN+rVV10", "program": "dft", "energy_above_hull_meV_per_atom": 96, "magnetic_order": "none"}, "notes_on_the_results": {"notes": ["Without the coupling, neither edge is a threefold level that lies clear of the other bands, so no split-off energy is given."]}, "run_times": {"this_property": ["r²SCAN single point, 2 runs (56 atoms): 9 s (24 k-points) and 12 s (72 k-points) on 16 vCPUs (Intel Xeon).", "r²SCAN single point with band energies, 3 runs (56 atoms, 24 k-points): from 15 s (bands at 48 k-points) to 24 s (bands at 54 k-points) on 16 vCPUs (Intel Xeon), summing to 57 s.", "r²SCAN+SOC single point with band energies (56 atoms, 24 k-points, with a search for the band edges over many further k-points): 27 s on 16 vCPUs (Intel Xeon).", "Together these used 28 vCPU-minutes."]}}